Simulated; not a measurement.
{"property": "XPS core-level shifts at a defect", "host": "zinc-blende GaAs", "formula": "GaAs", "space_group": "F-43m", "defect": "Sn on a site of Ga next to an interstitial H", "symbol": "Sn_Ga–H_i(0)", "charge": 0, "series": ["Core-level shifts of Sn in zinc-blende GaAs", "Core-level shifts of the host's atoms around a guest on a site of Ga next to an interstitial H in zinc-blende GaAs"], "method": "Every value is calculated by DFT, and not measured, in the plane-wave PAW program VASP 6.6.1. The cell has 216 sites, on a lattice from r²SCAN in our DFT code, with one mean-value k-point, a cutoff of 410 eV, a finer grid for the density than usual and the PAW files As_GW, Ga_GW, H and Sn_d. The start is the lowest state of this charge in an earlier search of many sites, shapes and spins, in r²SCAN and HSE06. Its relaxation is in the meta-GGA r²SCAN, as a closed shell. That state's bonds, charges and core levels are used to choose at most three atoms, within 5.5 Å of the defect. On that structure, r²SCAN, the screened hybrid HSE06 and the GGA PBEsol give each one's binding energy as the difference of two total energies (ΔSCF), without and with a whole core hole. Its electron leaves the cell, the valence electrons relax, and the atoms and the other core electrons are held. The hole has no spin, and there is no spin–orbit coupling. Such an energy holds a constant of the PAW file, so only its shift is given, from a reference in the same supercell. Our own code aligns each cell with the perfect one by its far atoms' core levels, and takes out the potential of a charged defect's images, as Kumagai and Oba's point charges (Phys. Rev. B 89, 195205) in the crystal's calculated static permittivity. Bader charges are from critic2, with the smooth valence density summed in the whole density's basins, so they can differ from all-electron ones. The warm-ups start from neutral atoms' density, which in a charged cell draws a harmless warning from VASP's mixer (BRMIX).", "definitions": "A positive shift is to a higher binding energy. It's that between two peaks of one sample, with one Fermi level, in the limit of few defects. A defect that moves the Fermi level also moves all the peaks together, which isn't counted. A charged defect's own potential is counted, with no screening by free carriers or by a nearby defect of the other sign. The initial-state part is from the Kohn–Sham core level in the ground state, and the screening part is the rest, which is negative where the electrons screen the hole better than at the reference. The final state is the one that an SCF with a closed shell reached, and there are no satellites, widths or intensities. Few atoms lie beside a dilute defect, so a shift doesn't show that its peak could be seen. A small v is a vacancy.", "lab_check": "This method missed its lab check, whose mark was a mean miss of 25%. On 36 shifts of a host's atom with one or two known bonds changed, r²SCAN's mean miss was 0.63 eV, or 56% of the measured shifts' mean size (59% in HSE06 and 52% in PBEsol). Of the 34 that were measured at 0.3 eV or more, it gave 33 the right sign and 1 almost no shift, but it gave the smaller shift of Si–H in silicon the wrong sign. All are lines of O, C, Si, Ge or As, so no metal's line was checked, and none was measured at a lone defect in a bulk crystal. They are of the same bond at a surface, at an interface or in a film, where its strain, screening and charge differ. Our shift was too large in 13 of the 14 where our defect was charged (mostly O–H), and too small in 15 of the 22 where it was neutral. On 6 shifts between two forms of a guest, mostly in heavily doped or implanted samples, r²SCAN's mean miss was 2.55 eV (89%), with every sign right. Most of that miss is from two shifts in SiO₂ between forms of opposite charge, which it made about 2.5 times too large.", "known_error": "In our tests in r²SCAN, a cell about twice as large moved 35 shifts at 16 charged defects by a mean 0.02 eV (1.5% of their mean size) and at most 0.08, and 12 shifts at 6 neutral ones by a mean 0.04 eV (6%) and at most 0.15, at a deep defect in silicon. A cutoff of 600 eV with harder PAW files for the light elements moved 20 shifts by a mean 0.01 eV (0.7%). Like atoms' core levels in the perfect cells differ by up to 0.04 eV, and mostly by under 0.01, so a shift of under 0.1 eV means little. Searching 61 defects again, with three times the random moves, found a lower state at 7 of their 183 stable charges (4%).", "notes": ["H has no core level.", "With one k-point, atoms that should be alike beside a deep defect in silicon can differ in their places and shifts, and the most shifted of them is the one given. This host's narrow gap probably gives it the same error.", "This PAW file for As freezes the shallow 3d shell that holds the hole, which can put its shifts off, above all beside O or F. "], "lines": [{"line": "Sn 3d", "atom": "Sn2", "which": "the defect's own Sn", "neighbours_in_r²SCAN": "1 H at 1.83 Å and 4 As at 2.59 to 2.83 Å", "Bader_charge_in_r²SCAN_e": 0.99, "against": "the line of Sn_Ga(+1) in the same crystal", "shift_eV": {"r²SCAN": -0.74, "HSE06": -0.73, "PBEsol": -0.68}, "agreement_between_methods": "The three methods agree on the sign. They span 0.06 eV, or 8% of their mean size.", "parts_in_r²SCAN_eV": {"initial_state": -0.78, "screening": 0.04}, "alignment_and_images_included_in_r²SCAN_eV": -0.17, "reference_sites_in_r²SCAN": [{"neighbours": "4 As at 2.60 Å", "Bader_charge_e": 0.81}]}, {"line": "As 3d", "atom": "As9", "which": "the As whose bonds the defect changes most, or one of several such, which is on or near a site of its own, 2.8 Å from the nearest part of the defect", "neighbours_in_r²SCAN": "3 Ga at 2.45 Å and 1 Sn at 2.83 Å", "Bader_charge_in_r²SCAN_e": -0.67, "against": "the line of As in the perfect crystal", "shift_eV": {"r²SCAN": -0.23, "HSE06": -0.25, "PBEsol": -0.22}, "agreement_between_methods": "The three methods agree on the sign. They span 0.03 eV, or 13% of their mean size.", "parts_in_r²SCAN_eV": {"initial_state": -0.12, "screening": -0.11}, "alignment_and_images_included_in_r²SCAN_eV": 0.03, "reference_sites_in_r²SCAN": [{"neighbours": "4 Ga at 2.45 Å", "Bader_charge_e": -0.67}]}], "structure_in_r²SCAN": {"shape": "One H lies between the sites, with 1 Sn at 1.83 Å, 3 Ga at 2.51 Å and 6 As at 2.92 to 2.97 Å. One Sn lies 0.49 Å from a 4-fold site of Ga, with 1 H at 1.83 Å and 4 As at 2.59 to 2.83 Å. Those two atoms are 1.83 Å apart.", "largest_force_eV_per_Å": 0.02, "triplet_above_the_closed_shell_at_this_structure_and_k_point_eV": 1.54, "nearest_and_most_shifted_atoms": {"columns": "atom, x, y and z (Å from the defect's middle), Bader charge (e), and initial-state shift (eV; As 3d, Ga 2p and Sn 3d) from its own site in the perfect crystal, or for one of the defect's own atoms from its reference. The initial-state shifts of Ga are rough here, with the d shell frozen, which has moved them by up to 0.6 eV, or more than their size", "rows": ["H1 0.528 -0.528 0.528 -0.45 –", "Sn2 -0.528 0.528 -0.528 +0.99 -0.78", "Ga3 -0.809 -2.032 2.032 +0.70 -0.03", "Ga4 2.032 0.810 2.032 +0.70 -0.03", "Ga5 2.033 -2.032 -0.810 +0.70 -0.03", "As6 0.720 2.428 0.720 -0.67 +0.05", "As7 0.721 -0.720 -2.428 -0.67 +0.05", "As8 -2.428 -0.720 0.720 -0.67 +0.05", "As9 -2.163 2.163 -2.163 -0.67 -0.12", "As10 0.597 -0.597 3.446 -0.65 +0.01", "As11 0.597 -3.446 0.597 -0.65 +0.01", "As12 3.447 -0.597 0.597 -0.65 +0.01", "Ga13 -0.845 -2.069 -3.724 +0.67 -0.01", "Ga14 2.070 0.845 -3.724 +0.67 -0.01", "Ga15 -3.724 -2.069 -0.845 +0.67 -0.01", "Ga16 -3.723 0.845 2.070 +0.67 -0.01", "As17 -2.232 -3.442 -2.232 -0.67 +0.05", "As18 -2.230 -3.454 3.454 -0.67 -0.06", "As19 3.454 2.230 3.454 -0.67 -0.06", "As20 3.454 -3.454 -2.230 -0.67 -0.06"]}, "references": {"Sn_Ga(+1)": "One Sn lies on a 4-fold site of Ga, with 4 As at 2.60 Å."}, "primitive_cell_Å": ["2.8340 -2.8341 0.0000", "-2.8340 0.0000 -2.8340", "2.8340 2.8341 0.0000"], "supercell_matrix": [[3, 6, 3], [3, 0, 3], [3, 0, -3]], "nearest_image_Å": 17}, "run_times": ["r²SCAN relaxation in VASP, with core levels and a triplet's single point, 2 runs (216 to 217 atoms): 1,182 to 1,273 s each on 16 vCPUs (AMD EPYC).", "r²SCAN relaxation of the perfect cell in VASP, with core levels (216 atoms): 655 s on 16 vCPUs (AMD EPYC).", "r²SCAN single point in VASP, and its Bader charges in critic2, 3 runs (216 to 217 atoms): 976 to 1,695 s each on 16 vCPUs (AMD EPYC).", "r²SCAN single points without a core hole and with each, in VASP, from a semilocal warm-up, 3 runs (216 to 217 atoms): 1,051 to 1,427 s each on 16 vCPUs (AMD EPYC).", "HSE06 single point without a core hole, in VASP, from a semilocal warm-up, 3 runs (216 to 217 atoms): 1,531 to 2,148 s each on 16 vCPUs (AMD EPYC, Intel Xeon).", "HSE06 single point with a core hole, in VASP, from a semilocal warm-up, 4 runs (216 to 217 atoms): 1,710 to 2,373 s each on 16 vCPUs (AMD EPYC, Intel Xeon).", "PBEsol single points without a core hole and with each, in VASP, from a semilocal warm-up, 3 runs (216 to 217 atoms): 412 to 564 s each on 16 vCPUs (AMD EPYC, Intel Xeon).", "PBEsol single point without a core hole, in VASP, from a semilocal warm-up (216 atoms): 140 s on 16 vCPUs (Intel Xeon)."]}